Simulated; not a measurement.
{"property": "adsorption energy", "adsorbate": "ZrCp(NMe2)3", "adsorbate_name": "(cyclopentadienyl)tris(dimethylamido)zirconium", "adsorbate_formula": "C11H23N3Zr", "surface": "bare cubic TaN(100), distorted", "series": ["Adsorption of compounds of Zr on bare cubic TaN(100), distorted, changing the ligands"], "definition": "The energy of the slab with one adsorbate, less those of the relaxed clean slab and the free adsorbate, so that a negative one means binding. It has no zero-point, thermal or spin–orbit term.", "method": "Plane-wave PAW DFT, with a dipole correction and Gaussian smearing of 0.2 eV, extrapolated to none. r²SCAN+rVV10 relaxed the slabs at a cutoff of 570 eV with a Γ-centred 3×3 mesh. rev-vdW-DF2 and vdW-DF2 each relaxed the lowest structure and its references again, with no search of its own (so a looser form may be lower in it) and with the slab scaled to its own lattice, at 510 eV (570 for vdW-DF2). The free adsorbate is in a box, at Γ with 0.01 eV of smearing, relaxed from a conformer that the learned potential OrbMol chose. The DFT code's cutoffs are the middle of a smooth edge, and its single points have its search for lower electronic states. The slab's runs have no spin.", "slab": "The slab was cut from the bulk crystal, with 3 atomic layers. The lowest is held at the bulk's places. The best arrangements from annealing with the learned potential PET-MAD-S were at most 0.01 eV lower in DFT. Its cell has 48 Ta and 48 N, and one adsorbate on one side, which is 0.65 per nm².", "search": "The learned potential PET-MAD with D3 and another learned potential proposed poses from 240 starts and 48 further moves. DFT took a few steps in 11 trials, and went on to relax 1. The search was for the whole molecule, and didn't look for its reactions, whose products may lie much lower. A further search with PET-MAD, from 80 more starts, let the molecule's ligands slip on its metal, and DFT's trials include its best whole poses. Starts were put in contact, so a barrier may lie between the gas and a structure here.", "known_errors": "Against 5 measured energies of small molecules on RuO₂, IrO₂ and TiN, r²SCAN+rVV10 failed our check. It missed them by 0.47 eV on average (41% of their mean), mostly binding too strongly. The other methods' errors in the energies were 31% in rev-vdW-DF2, 17% in vdW-DF2 and 36% in RPBE. None of those adsorbates had Zr. Against the RPA on its own structures, on Cu, Ru, Mo and TiN, r²SCAN+rVV10 bound molecules more strongly by 0.42 eV on average (44%, in 38 cases), and atoms and radicals by 0.45 eV (12%, in 17). rev-vdW-DF2 did so by 21% and 13%. In 70 random cases, two searches that were at least as thorough as this one differed by over 0.05 eV in five (by up to 1.2 eV, or about 50%), and in a sixth only one of them found a minimum with the molecule whole. So a lower structure is missed in a few per cent or more. In 25 cases, 1.3 to 2 times the area moved the energy by 0.02 eV on average (1%), and 0.19 at most. On ten metallic faces two more held layers moved CO's and O's energies by 0.06 eV on average (2%), and by 0.13 at most. ", "notes": ["Real cubic TaN has vacancies. This perfect, thin slab distorts, which lifts one top N in four and lowers the energy by about 0.17 eV for each top Ta. That pattern is this cell's, not a measured one, and an adsorbate can change it.", "The energies here count from a higher, metastable form."], "adsorption_energy_eV": {"r²SCAN+rVV10": -3.92, "rev-vdW-DF2": -3.2, "vdW-DF2": -2.51}, "agreement": "The 3 functionals agree on the sign. They span 1.41 eV, or 36% of r²SCAN+rVV10's value.", "log10_of_the_desorption_rate_per_s": {"about": "Only an estimate, which takes the binding energy for the barrier. Its prefactor of 1e16 per second is assumed, and could be off by two or three powers of ten. Each 0.1 eV of error in the energy is about another, and r²SCAN+rVV10 mostly binds too strongly, so the true rate is probably higher, and may lie outside the range. A reaction may come first.", "150 °C": {"r²SCAN+rVV10": -31, "range_over_the_functionals": [-31, -14]}, "300 °C": {"r²SCAN+rVV10": -18, "range_over_the_functionals": [-18, -6]}}, "in_r²SCAN+rVV10": {"geometry": {"about": "A bond here is a distance within 0.4 Å of the sum of two covalent radii, or 0.3 Å with H.", "binding": "Its Zr is bonded to 1 N of the surface; 3 of its N are each bonded to 1 Ta of the surface.", "bonds_to_the_surface": {"adsorbate Zr (which had bonds to 5 C and 3 N) to surface N (which had bonds to 5 Ta)": {"ang": [2.11], "bond_index_ICOBI": [0.77]}, "adsorbate N (which had bonds to 2 C and 1 Zr) to surface Ta (which had 5 N among its neighbours)": {"ang": [2.3, 2.31, 2.31], "bond_index_ICOBI": [0.47, 0.47, 0.44]}}, "height_of_its_lowest_N_over_the_outermost_N_ang": 1.62, "its_most_changed_bonds_free_and_adsorbed_ang": {"Zr–N": [[2.061, 2.397], [2.061, 2.377], [2.073, 2.189]], "Zr–C": [[2.561, 2.689], [2.588, 2.702], [2.536, 2.608], [2.585, 2.618]], "C–N": [[1.442, 1.47], [1.445, 1.47], [1.444, 1.468], [1.446, 1.47]]}, "largest_move_in_the_slab_but_for_H_ang": {"N": 0.35}, "shortest_distance_to_its_periodic_images_ang": 4.77}, "parts_of_the_energy_eV": {"straining_the_slab": 0.83, "straining_the_adsorbate": 2.79, "between_its_periodic_images_without_the_slab": -0.01, "joining_the_two_in_those_shapes": -7.53}, "rVV10's_term_within_the_whole_eV": -1.36, "bader_charges_e": {"net_on_the_adsorbate's_atoms": -0.32, "at_its_closest_bonds_before_and_after": {"adsorbate Zr (which had bonds to 5 C and 3 N)": [2.31, 2.22], "surface N (which had bonds to 5 Ta)": [-1.67, -1.7], "adsorbate N (which had bonds to 2 C and 1 Zr)": [-1.24, -1.23], "surface Ta (which had 5 N among its neighbours)": [1.82, 1.93]}}, "dipole_of_the_free_adsorbate_debye": 0.41, "work_function_clean_and_covered_eV": [3.35, 2.6], "d_band_centre_of_the_clean_site_from_the_fermi_level_eV": {"Ta": 0.56}, "structure": {"about": "In Å, from the slab's nearest atom, with z along the outward normal.", "cell_ang": [[12.409, 0.0, 0.0], [0.0, 12.409, 0.0], [0.0, 0.0, 29.0]], "adsorbate": ["Zr -0.48 -0.49 2.00", "C -1.61 -0.81 4.43", "C -1.15 0.52 4.32", "C 0.26 0.50 4.23", "C 0.66 -0.85 4.31", "C -0.48 -1.66 4.42", "H -2.64 -1.11 4.54", "H -1.78 1.40 4.35", "H 0.91 1.37 4.17", "H 1.68 -1.20 4.34", "H -0.48 -2.73 4.51", "C -0.96 2.68 2.00", "N -1.69 1.52 1.48", "C -3.08 1.69 1.92", "H -1.34 3.62 1.55", "H -1.10 2.79 3.08", "H 0.10 2.62 1.78", "H -3.42 2.71 1.72", "H -3.22 1.49 2.99", "H -3.75 1.01 1.38", "C -1.62 -3.37 1.88", "N -1.95 -2.01 1.43", "C -3.35 -1.79 1.81", "H -2.22 -4.11 1.32", "H -0.57 -3.59 1.75", "H -1.89 -3.50 2.94", "H -3.69 -0.79 1.54", "H -4.00 -2.54 1.31", "H -3.50 -1.94 2.88", "C 2.68 -0.55 1.92", "N 1.62 -1.48 1.51", "C 1.99 -2.80 2.06", "H 3.65 -0.80 1.45", "H 2.85 -0.57 3.01", "H 2.45 0.48 1.63", "H 3.02 -3.06 1.78", "H 1.93 -2.83 3.15", "H 1.34 -3.58 1.66"], "nearest_atoms_of_the_slab": ["N 0.00 0.00 0.00", "Ta 1.34 -1.58 -0.77", "Ta -1.55 1.33 -0.82", "Ta -1.54 -1.64 -0.81", "N -3.18 -3.26 -0.92", "N -0.02 -3.30 -0.69", "N -3.26 -0.15 -0.86", "N -0.05 2.97 -0.72", "N 3.01 -0.13 -0.91", "Ta -1.51 -4.91 -0.99", "Ta -4.89 -1.77 -0.99", "N -3.19 2.97 -0.88", "N 3.02 -3.25 -0.87", "Ta -4.90 1.50 -0.99", "Ta -1.51 4.62 -0.98", "Ta 4.69 -1.83 -0.97", "N -6.28 -3.26 -0.26", "Ta 1.34 1.30 -0.98", "Ta 1.35 -4.95 -0.97", "N -0.09 6.05 -0.23", "N -3.23 -6.35 -0.84", "N 6.06 -0.13 -0.67", "Ta -4.88 -4.72 -0.99", "N -6.29 2.97 -0.27", "Ta -4.88 4.43 -0.98", "Ta 4.67 1.54 -0.97", "N 2.99 2.95 -0.85", "Ta 4.69 -4.69 -0.97"]}}, "as_the_other_functionals_relaxed_it": {"rev-vdW-DF2": {"lattice_longer_by_percent": 0.4, "bond_from_its_Zr_to_N_ang": 2.13}, "vdW-DF2": {"lattice_longer_by_percent": 2.9, "bond_from_its_Zr_to_N_ang": 2.14, "note": "Relaxed again without the adsorbate, its slab ended 0.05 eV below its first form in this functional, and its energies count from that lower one."}}, "orbital_levels_from_the_vacuum_eV": {"about": "An empty level within 1.2 eV of the vacuum is left out.", "r²SCAN+rVV10": {"free_adsorbate": {"highest_filled": -4.51}}}, "runs_below": "They are those on the slab with its adsorbate, and any that ran out of memory. The references' had like inputs, and are left out with their warnings. The first steps were stopped after six on purpose, which the DFT code can call a failure.", "run_times": ["run in the DFT code that needed more memory, 5 runs: 65 to 204 s each on 8 vCPUs (AMD EPYC).", "relaxations with a learned potential, and not DFT (134 atoms): 31 s on one shared H100.", "search for poses with the learned potential PET-MAD-S 1.6.0 and D3, 2 runs (134 atoms): 1,801 to 2,042 s each on 16 vCPUs (AMD EPYC).", "r²SCAN+rVV10 first steps from several poses in the DFT code, 3 runs (134 atoms): 2,082 to 4,533 s each on 16 vCPUs (AMD EPYC, Intel Xeon).", "r²SCAN+rVV10 relaxation (134 atoms): 2,677 s on 16 vCPUs (AMD EPYC).", "run in the DFT code that needed more memory, 2 runs: 624 to 942 s each on 16 vCPUs (AMD EPYC).", "r²SCAN+rVV10 single point (134 atoms): 668 s on 32 vCPUs (AMD EPYC).", "rev-vdW-DF2 relaxation (134 atoms): 2,012 s on 16 vCPUs (AMD EPYC).", "rev-vdW-DF2 single point (134 atoms): 245 s on 16 vCPUs (Intel Xeon).", "vdW-DF2 relaxation (134 atoms): 1,943 s on 16 vCPUs (AMD EPYC).", "vdW-DF2 single point (134 atoms): 248 s on 16 vCPUs (AMD EPYC)."]}